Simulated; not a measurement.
{"formula": "Cu2HfSe3", "space_group": "C2/m", "property": "Seebeck coefficient against doping and temperature", "of": {"carriers": "electrons"}, "method": {"name": "Boltzmann equation at a constant relaxation time, on HSE06's bands with spin–orbit coupling, as our own script fitted them to its levels and r²SCAN's", "program": "The DFT code and BoltzTraP2 26.3.1", "known_error": "In our tests on 16 doped crystals with gaps under 1 eV in r²SCAN, it missed 66 measured coefficients by 20 μV/K in the median, and nine in ten by under 70."}, "notes": ["BoltzTraP2 interpolated the bands from 290 k-points that symmetry leaves distinct, and misses further points near the edges by about 3 meV.", "Each mass is that of one parabolic band with as many electrons and the same conductivity or Seebeck coefficient.", "While one sign of carrier conducts, the coefficient depends on how the relaxation time changes with energy, and not on its length. The second set of values has scattering in proportion to the density of states, which in doped crystals missed measurements by more, nearly always falling short, and sometimes had the wrong sign.", "Doping only moves the Fermi level in the static crystal's bands, which is crude at 10²¹ per cm³. Phonon drag and polarons are left out, and whether the crystal can be so doped or so heated isn't calculated.", "The remaining notes are on the crystal's structure and ground state.", "r²SCAN puts Cu's and Ag's filled d levels too high, so such a compound's gap is typically 0.6 to 1.1 eV too narrow, and can close."], "caution": "Some of these results are doubtful; see the notes after them.", "structure": {"cell": {"a": 19.151, "b": 3.855, "c": 6.842, "beta": 96.83}, "sites": [["Cu", "4i", 0.045, 0, 0.1596], ["Cu", "4i", 0.2906, 0, 0.5587], ["Hf", "4i", 0.3524, 0, 0.9525], ["Se", "4i", 0.0848, 0, 0.8328], ["Se", "4i", 0.2459, 0, 0.2153], ["Se", "4i", 0.4161, 0, 0.6451]], "relaxed_in": "r²SCAN", "starting_structure": "a calculated one, made by putting other elements into a structure from the Materials Project or the Crystallography Open Database and relaxing it with the learned potential PET-OMat"}, "values": {"net_doping_per_cm3": [1e+18, 1e+19, 1e+20, 1e+21], "seebeck_coefficient_microvolt_per_K": {"300 K": [-491, -295, -124, -18], "600 K": [-587, -390, -202, -44], "900 K": [-632, -439, -245, -73]}, "seebeck_coefficient_with_scattering_by_density_of_states_microvolt_per_K": {"300 K": [-440, -247, -81, -23], "600 K": [-530, -333, -150, -35], "900 K": [-580, -387, -198, -45]}, "seebeck_coefficient_by_axis_microvolt_per_K": {"best conducting": {"300 K": [-492, -296, -127, -25], "600 K": [-593, -396, -209, -50], "900 K": [-641, -447, -253, -76]}, "second": {"300 K": [-491, -295, -123, 18], "600 K": [-579, -381, -190, -13], "900 K": [-614, -420, -224, -50]}, "third": {"300 K": [-482, -286, -106, 2], "600 K": [-555, -358, -165, -23], "900 K": [-591, -403, -209, -86]}}, "conductivity_over_relaxation_time_1e18_per_ohm_m_s": {"300 K": [0.04, 0.4, 4.0, 33], "600 K": [0.039, 0.39, 3.9, 32], "900 K": [0.038, 0.38, 3.7, 30]}, "conductivity_over_relaxation_time_by_axis_1e18_per_ohm_m_s": {"best conducting": {"300 K": [0.083, 0.83, 8.3, 82], "600 K": [0.084, 0.84, 8.4, 78], "900 K": [0.083, 0.83, 8.3, 74]}, "second": {"300 K": [0.025, 0.25, 2.5, 13], "600 K": [0.024, 0.24, 2.4, 13], "900 K": [0.022, 0.22, 2.1, 13]}, "third": {"300 K": [0.012, 0.12, 1.1, 3.9], "600 K": [0.0098, 0.098, 0.89, 3.7], "900 K": [0.008, 0.079, 0.73, 4.0]}}, "undoped_seebeck_coefficient_microvolt_per_K": {"600 K": -55, "900 K": -119}, "undoped_seebeck_coefficient_with_scattering_by_density_of_states_microvolt_per_K": {"600 K": 116, "900 K": -122}, "undoped_seebeck_coefficient_by_axis_microvolt_per_K": {"best conducting": {"600 K": -103, "900 K": -183}, "second": {"600 K": -48, "900 K": -61}, "third": {"600 K": 225, "900 K": 194}}, "undoped_conductivity_over_relaxation_time_1e18_per_ohm_m_s": {"600 K": 3.7e-05, "900 K": 0.0037}, "undoped_conductivity_over_relaxation_time_by_axis_1e18_per_ohm_m_s": {"best conducting": {"600 K": 7.5e-05, "900 K": 0.0077}, "second": {"600 K": 2.3e-05, "900 K": 0.0022}, "third": {"600 K": 1.2e-05, "900 K": 0.0011}}, "undoped_carriers_of_each_sign_per_cm3": {"600 K": 490000000000000.0, "900 K": 5.6e+16}, "fermi_level_above_the_conduction_band_bottom_eV": {"300 K": [-0.08, -0.02, 0.07, 0.32], "600 K": [-0.22, -0.1, 0.04, 0.32], "900 K": [-0.38, -0.2, -0.01, 0.31]}, "conductivity_mass_in_electron_masses": {"300 K": [0.71, 0.71, 0.71, 0.85], "600 K": [0.72, 0.72, 0.72, 0.89], "900 K": [0.75, 0.75, 0.76, 0.93]}, "seebeck_mass_in_electron_masses": {"300 K": [0.98, 0.98, 1.0, 0.6], "600 K": [1.0, 1.0, 1.1, 0.74], "900 K": [1.0, 1.0, 1.0, 0.84]}, "highest_power_factor_over_relaxation_time_1e10_W_per_m_K2_s": {"300 K": 6.9, "600 K": 18, "900 K": 27}, "doping_at_that_power_factor_per_cm3": {"300 K": 3e+20, "600 K": 2e+20, "900 K": 3e+20}, "seebeck_coefficient_at_that_power_factor_microvolt_per_K": {"300 K": -76, "600 K": -141, "900 K": -162}, "with_a_coefficient_of_at_least_100_microvolt_per_K": {"highest_power_factor_over_relaxation_time_1e10_W_per_m_K2_s": {"300 K": 6.4}, "doping_at_that_power_factor_per_cm3": {"300 K": 2e+20}, "seebeck_coefficient_at_that_power_factor_microvolt_per_K": {"300 K": -101}}, "gap_of_these_bands_eV": 1.21}, "ground_state": {"method": "r²SCAN", "program": "dft", "energy_above_hull_meV_per_atom": 0, "magnetic_order": "none"}, "notes_on_the_results": {"notes": ["The bands are r²SCAN's, corrected by a fit to HSE06's own levels at 63 k-points. Near the edges the fit misses a point that is left out of it by about 20 meV, on average.", "The bands have a gap of 1.21 eV, against a gap of 0.70 eV in r²SCAN with spin–orbit coupling.", "Within 0.3 eV of their bottom, the conduction bands have minima at the zone-boundary point k = (0, 0, 0.5) (one valley). Here k is in the reciprocal axes of the conventional cell. Near the valence band's top the fit misses one of HSE06's own levels by 53 meV. Valleys with a barrier of under 15 meV between them count as one.", "The undoped values hang on the gap, and the coefficient above all on the assumption that electrons and holes have the same relaxation time. At 600 K the two sets disagree even in its sign, so the bands alone don't settle it. At 600 and 900 K they hold only for a perfect crystal, since a real one's defects can outnumber so few carriers. At 600 K the coefficient can be tens of μV/K off, since the sums count no state over 18 kT from the Fermi level. At 300 K the gap is too wide for the sums to give them.", "The values without an axis are for grains of all orientations side by side. In so low a symmetry the axes are the conductivity's principal ones, which are found anew at each doping and temperature. It can conduct under 5% as well along the third as it does at best, so the coefficient there is of little use, and a few carriers of the other sign can set it.", "The highest power factor is sought among the dopings of 10¹⁷ to 10²¹ per cm³ that give the coefficient the carriers' own sign, and leave the Fermi level within 0.5 eV of the gap. At 300 K its coefficient is under 100 μV/K in size, so the carriers' own conduction of heat would leave a poor thermoelectric."]}, "run_times": {"this_property": ["r²SCAN+SOC single point with band energies, 9 runs (12 atoms, 100 k-points): from 19 s (bands at 4 k-points) to 94 s (bands at 55 k-points) on 16 vCPUs, summing to 7.7 min.", "Gaussian-process model of a hybrid's correction to the bands, 5 runs: 1 to 2 s each on 4 vCPUs (AMD EPYC), summing to 9 s.", "HSE06+SOC single point with band energies, 9 runs (12 atoms, 25 k-points, bands at 6 k-points, light settings): 81 s to 2.2 min each on 32 vCPUs (Intel Xeon), summing to 18 min.", "BoltzTraP2, band interpolation and Boltzmann transport (12 atoms, 9 bands, 290 irreducible k-points): 6 s on 4 vCPUs (AMD EPYC).", "BoltzTraP2, band interpolation and search for valleys (12 atoms, 9 bands, 290 irreducible k-points): 4 s on 4 vCPUs (AMD EPYC).", "Together these used 12 vCPU-hours."]}}